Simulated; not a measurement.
{"formula": "MgInAlTe4", "space_group": "I-4", "property": "piezoelectric response", "method": {"name": "r²SCAN+rVV10, from the Berry phases and stresses of strained cells, the Born charges and the vibrations at Γ, at 0 K, with the response to a field in r²SCAN", "program": "dft", "known_error": "In our tests of r²SCAN on three crystals like wurtzite, d₃₃ was 2 to 20% from the measured one, and a soft crystal's coefficients, or those whose electrons' and atoms' parts largely cancel, can be much further off."}, "notes": ["The coefficients are the independent ones of one domain, in Voigt's notation, with x along a and y in the plane of a and b. e is for a held strain, and d for a free crystal. Both change sign in the inverted crystal.", "The values leave out spin–orbit coupling.", "The remaining notes are on the crystal's structure and ground state.", "The gap in r²SCAN+rVV10 is typically 20 to 30% too narrow, by our tests.", "With spin–orbit coupling a gap in r²SCAN+rVV10 is usually too narrow, so it needn't be nearer the real one than the gap without."], "caution": "Some of these results are doubtful; see the notes after them.", "structure": {"cell": {"a": 6.198, "c": 12.212}, "sites": [["Mg", "2a", 0, 0, 0], ["In", "2c", 0, 0.5, 0.25], ["Al", "2b", 0, 0, 0.5], ["Te", "8g", 0.2144, 0.2608, 0.6303]], "relaxed_in": "r²SCAN+rVV10", "starting_structure": "a calculated one, made by putting other elements into a structure from the Materials Project or the Crystallography Open Database and relaxing it with the learned potential PET-OMat"}, "values": {"largest_longitudinal_e_C_per_m2": 0.14, "largest_longitudinal_d_pC_per_N": 3.2, "largest_shear_d_pC_per_N": 7.1, "size_of_hydrostatic_d_pC_per_N": 0.0, "largest_longitudinal_g_mV_m_per_N": 37.7, "largest_thickness_coupling_k2_percent": 0.4, "largest_shear_thickness_coupling_k2_percent": 0.9, "largest_clamped_film_e31f_C_per_m2": 0.15, "largest_harvesting_figure_GPa": 0.24, "e_C_per_m2": {"e14": 0.11, "e15": 0.02, "e31": -0.01, "e36": 0.15}, "d_pC_per_N": {"d14": 5.0, "d15": 0.9, "d31": -1.2, "d36": 6.7}, "elastic_constants_GPa": {"C11": 42.4, "C12": 22.7, "C13": 23.8, "C33": 43.5, "C44": 22.8, "C66": 22.5, "C16": 1.5}}, "ground_state": {"method": "r²SCAN+rVV10", "program": "dft", "energy_above_hull_meV_per_atom": 0, "magnetic_order": "none"}, "notes_on_the_results": {"notes": ["The longitudinal e is largest in size along (x, y, z) = (0.60, 0.56, 0.58), at +0.14 C/m². Of that, −0.48 comes from the electrons with the atoms held, and +0.62 from the atoms' shifts.", "A plate's most nearly longitudinal thickness vibration has a coupling k² of up to 0.4%, with the plate's normal along (x, y, z) = (0.60, 0.56, 0.57). Along it, the static permittivity with the cell held is 9.5, and the stiffness against stretching is 60 GPa. A shear thickness vibration's k² is up to 0.9%, with the normal along (x, y, z) = (0.71, 0.00, 0.70). Its motion is along (x, y, z) = (0.02, 1.00, −0.04), with an e of 0.13 C/m² in size and a stiffness at zero field of 22.7 GPa. The static permittivity along that normal is 9.7.", "In a film that its substrate holds in the plane, the transverse coefficient e₃₁,f, which is the charge on its faces for a stretch in the plane, is up to 0.15 C/m² in size, with the film's normal along c. With that normal, e₃₁,f is −0.15 C/m² for a stretch along (x, y, z) = (0.74, −0.67, 0.00), against +0.15 for one across that. Of the −0.15, +0.45 comes from the electrons with the atoms held, and −0.60 from the atoms' shifts, to which the vibration at 156 cm⁻¹ (55% Te and 45% In, by kinetic energy) gives −0.32. The harvesting figure e₃₁,f²/ε is up to 0.24 GPa, with the normal along c, where the film's relative permittivity is 10.2.", "In size, the largest longitudinal d is 3.2 pC/N, along (x, y, z) = (0.58, 0.58, 0.58). The largest voltage coefficient g of a plate with electrodes on its faces, which is d over the free crystal's permittivity, both along its normal, is 37.7 mV m/N, along (x, y, z) = (0.58, 0.58, 0.56). The largest shear coefficient of any cut is 7.1 pC/N in size, with the field along c, and the shear in the plane normal to the field. The crystal isn't polar, so an equal pressure on all sides gives no polarisation.", "The electrons' and the atoms' parts largely cancel, so e and the figures that follow from it are rough."]}, "run_times": {"this_property": ["r²SCAN+rVV10 finite-difference Γ-point phonons with their ground state (7 atoms, 75 k-points): 65 s on 16 vCPUs (Intel Xeon).", "r²SCAN DFPT permittivity and Born charges with their ground state (7 atoms, 75 k-points, 7×7×7 k-mesh for the density and further k-points of its own for the field's response): 62 s on 16 vCPUs (AMD EPYC).", "r²SCAN+rVV10 single point with Berry-phase polarisation, 3 runs (7 atoms, 6×6×6 k-mesh): 24 to 43 s each on 4 vCPUs (Intel Xeon), summing to 1.8 min.", "r²SCAN+rVV10 single point with Berry-phase polarisation, 2 runs (7 atoms, 6×6×6 k-mesh): 21 to 22 s each on 16 vCPUs (Intel Xeon).", "Together these used 53 vCPU-minutes."]}}